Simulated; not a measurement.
{"formula": "Zr2CoRh", "space_group": "Pmc2_1", "property": "altermagnetism and spin splitting", "method": {"name": "r²SCAN", "program": "dft", "known_error": "Its classing of a given order agreed with a second analysis for all 137 antiferromagnets in our tests, so it is as sure as the calculated order and structure."}, "notes": ["The remaining notes are on the crystal's structure and ground state.", "r²SCAN puts the magnetic metals Cr, Fe and Co too low in energy beside many of their compounds, so one that has been made can seem unstable, most of all where that element is among its competing phases.", "r²SCAN can give a metal moments that are too large, or that the real one lacks, and can choose the wrong order."], "values": {"is_altermagnet": false, "largest_spin_moment_within_a_sphere_μB": 0.83, "best_other_order_less_best_altermagnet_meV_per_magnetic_atom": -18}, "structure": {"cell": {"a": 4.356, "b": 5.187, "c": 6.098}, "sites": [["Zr", "2a", 0, 0.1224, 0], ["Zr", "2b", 0.5, 0.3982, 0.353], ["Co", "2a", 0, 0.4175, 0.6285], ["Rh", "2b", 0.5, 0.0883, 0.7188]], "relaxed_in": "r²SCAN", "starting_structure": "a calculated one from the Open Quantum Materials Database"}, "ground_state": {"method": "r²SCAN", "program": "dft", "energy_above_hull_meV_per_atom": 75, "magnetic_order": "antiferromagnetic"}, "notes_on_the_results": {"notes": ["In the calculated order, spins are parallel out to 3.17 Å, and opposed in all of the Co–Co pairs at 4.36 Å and in all at 5.19 Å. The real crystal's pattern can be another.", "It isn't an altermagnet, since a translation takes one spin's atoms to the other's, which makes the two spins' bands the same at every k-point. Of the orders that were searched, the best altermagnet lies 18 meV per Co higher. That compares the best order of each sort on the structure and k-points of the search's rougher runs, and so leaves out what each gains by relaxing."]}}